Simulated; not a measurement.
{"formula": "CaAtF", "space_group": "P4/nmm", "property": "refractive index and optical absorption", "method": {"name": "r²SCAN+rVV10 by independent particles, moved to HSE06's gap, without excitons, local fields, phonons or spin–orbit coupling", "program": "dft", "known_error": "In our tests on 54 crystals with direct gaps over 1.2 eV, it missed the refractive index measured below the gap by 3% on average, while Abbe numbers were about a quarter too high, and absorption near the edge was often only half the measured."}, "notes": ["Local fields would lower the index and the absorption most for light polarised perpendicular to its layers. In our tests on four layered semiconductors, that index less the one within the layers was 0.2 to 0.6 too high, so a large birefringence may be half the real one, and a small one many times too small or of the wrong sign. If p, d or f levels of At form a band edge, spin–orbit coupling mixes them, which can shrink the spread between polarisations.", "The onsets rest on HSE06's gap, which is too narrow in such halides, and leave out excitons, which lower a real edge and so take back part of that error. In our tests on five, that gap lay from 1.5 eV under the measured edge of absorption to 0.3 above it.", "The remaining notes are on the crystal's structure and ground state.", "Nearly all the compounds of At from which the hull is built are copies of like elements' compounds, so a missing competing phase is likelier than usual.", "Spin–orbit coupling, left out unless a result names it, is strong in At. In our r²SCAN tests it raised four astatides' formation energies by 0.2 eV per At atom, lowered KAtF₄'s by as much, and narrowed the astatides' gaps by up to 0.9 eV.", "The gap in r²SCAN+rVV10 is typically 20 to 30% too narrow, by our tests.", "With spin–orbit coupling a gap in r²SCAN+rVV10 is usually too narrow, so it needn't be nearer the real one than the gap without."], "caution": "Some of these results are doubtful; see the notes after them.", "structure": {"origin_choice": 2, "cell": {"a": 4.047, "c": 9.273}, "sites": [["Ca", "2c", 0.25, 0.25, 0.1316], ["At", "2c", 0.25, 0.25, 0.6787], ["F", "2a", 0.75, 0.25, 0]], "relaxed_in": "r²SCAN+rVV10", "starting_structure": "a guess, made by putting other elements into another crystal's structure, with its cell estimated from like compounds, by learned potentials and a fit to DFT's volumes"}, "values": {"refractive_index_at_long_wavelengths": 2.06, "electronic_permittivity": 4.24, "refractive_index_at_589_nm": 2.14, "refractive_index_at_589_nm_by_polarisation": {"across c": 2.18, "along c": 2.03}, "birefringence_at_long_wavelengths": 0.124, "birefringence_at_589_nm": 0.15, "abbe_number": 19, "onset_of_direct_absorption_at_1_per_μm_eV": 4.17, "onset_above_band_gap_eV": 0.2, "onset_of_direct_absorption_at_10_per_μm_eV": 4.66, "direct_absorption_at_589_nm_per_μm": 0, "efficiency_of_an_ideal_solar_cell_0.5_μm_thick_by_direct_absorption_percent": 0.0}, "ground_state": {"method": "r²SCAN+rVV10", "program": "dft", "energy_above_hull_meV_per_atom": 0, "magnetic_order": "none"}, "notes_on_the_results": {"notes": ["Every transition is moved up by 0.27 eV, which makes the least direct gap 4.14 eV, as in HSE06. The band gap in HSE06 is 3.96 eV, and without phonons nothing is absorbed between the two.", "The transition across r²SCAN+rVV10's least direct gap, at Γ, is allowed: its Kane energy 2|p|²/m is 8.86 eV, as a mean over polarisations (13 across c and 0.00 along c). That is summed over the 2 transitions within about 0.03 eV of the lowest.", "Some polarisation reaches 1 per μm at 4.15 eV, and at 4.83 eV all of them do, a spread of 0.68 eV. By axis, it is first reached at 4.15 eV across c and 4.83 eV along c.", "Up to 11 eV, the mean ε₂, smoothed by 0.1 eV, has peaks of 8.7 at 6.7 eV, 3.6 at 9.0 eV and 3.7 at 10.6 eV.", "Spin–orbit coupling, which is left out, narrows the least direct gap by 0.95 eV, and may move the onsets by as much. A solar cell's efficiency could be far from this one."]}, "run_times": {"this_property": ["HSE06 single point with band energies (6 atoms, 36 k-points, bands at 4 k-points): 23 s on 16 vCPUs (Intel Xeon).", "r²SCAN+rVV10 single point with independent-particle optics, 2 runs (6 atoms, 100 k-points): 19 s (1 k-point for the optics, 25 empty bands) and 2.3 min (39 empty bands, k·p interpolation between the k-points) on 4 vCPUs (Intel Xeon).", "Together these used 17 vCPU-minutes."]}}